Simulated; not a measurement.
{"formula": "NbFe", "space_group": "Pm-3m", "property": "orbital make-up of the electronic states", "method": {"name": "r²SCAN, with Löwdin's projections of the states", "program": "our DFT code", "known_error": "In our tests on 61 crystals, our DFT code and VASP agreed within 0.05 eV on a centre and 1 point on a share nine times in ten, but another choice of orbitals often changes a share by 10 to 60% of itself, and typically moves a centre by 0.1 eV, or by 0.3 for an early metal's d and 0.7 for a metal's p."}, "notes": ["Our DFT code projects the states on free atoms' orbitals, made orthogonal by Löwdin's method, and our own script averages over energy, so counts and shares are approximate.", "A shell's centre is the mean energy of the middle 80% of its filled states, over all its element's atoms, and its marks are the means around their 10% and 90% points. Its count includes its share of the bonds, so a formally empty shell has one too.", "Energies are from the Fermi level, and states are counted down to −12 eV, or −17 for Nb 4d. A shell may have gaps between its marks, so its centre is a mean and needn't be a level. Weight in a distant band can pull a mark far out, and the centre too.", "Densities of states are of both spins, and are converged to about 5%, except beside narrow peaks and in dips. Those at the Fermi level are averaged over about 0.1 eV, so beside a steep edge they take in its tail.", "The rest of the states lies in shells that aren't named, such as most elements' outer s, or in no orbital, as between the atoms. Most metals' empty p shells aren't projected on, so their neighbours' counts and shares take in part of that weight.", "The remaining notes are on the crystal's structure and ground state.", "r²SCAN puts the magnetic metals Cr, Fe and Co too low in energy beside many of their compounds, so one that has been made can seem unstable, most of all where that element is among its competing phases.", "r²SCAN can give a metal moments that are too large, or that the real one lacks, and can choose the wrong order."], "caution": "The crystal's structure or ground state is in some doubt; see the notes after the results.", "structure": {"cell": {"a": 3.08}, "sites": [["Nb", "1a", 0, 0, 0], ["Fe", "1b", 0.5, 0.5, 0.5]], "relaxed_in": "r²SCAN", "starting_structure": "a guess, made by putting other elements into a known structure and scaling its cell"}, "values": {"filled_shells": {"Nb 4d": {"electrons_per_atom": 4.3, "centre_eV": -2.57, "lower_mark_eV": -4.4, "upper_mark_eV": -0.6}, "Fe 3d": {"electrons_per_atom": 6.8, "centre_eV": -2.18, "lower_mark_eV": -3.8, "upper_mark_eV": -0.7}}, "states_at_the_fermi_level_per_eV_per_atom": 0.84, "mean_states_per_eV_per_atom_in_ranges_from_the_fermi_level": {"−1.5 to 0 eV": 1.13, "−0.3 to 0 eV": 0.96, "0 to 0.3 eV": 0.82, "0 to 1.5 eV": 0.86}, "shares_at_the_fermi_level_percent": {"Nb 4d": 49, "Fe 3d": 38, "the rest": 13}, "states_at_the_fermi_level_per_eV_per_atom_of_its_element": {"Nb 4d": 0.83, "Fe 3d": 0.64}}, "ground_state": {"method": "r²SCAN", "program": "our DFT code", "energy_above_hull_meV_per_atom": 91, "magnetic_order": "ferromagnetic", "kind_of_order_is_decided_in_this_method": false}, "notes_on_the_results": {"notes": ["Within 1.5 eV of the Fermi level the density of states, per eV and atom and averaged over about 0.1 eV, is highest (1.53) at −0.90 eV. Within 1.5 eV of the Fermi level it is lowest (0.65) at +0.70 eV.", "The remaining notes are on the crystal's structure and ground state.", "The crystal's relaxation began in space group P4/mmm with 2 atoms in the primitive cell, and ended within 0.03 Å of the higher symmetry of space group Pm-3m.", "Another structure of this formula, one from the Materials Project in space group R-3m, lies 86 meV per atom below the crystal.", "The magnetic order is undecided, since the lowest states are too close to rank with confidence."]}, "run_times": {"this_property": ["Our DFT code, r²SCAN single point with density of states (2 atoms, 12×12×12 k-mesh, 21×21×21 k-mesh for the density of states, spin-polarised): 48 s on 4 vCPUs (Intel Xeon)."]}}